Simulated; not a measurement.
{"formula": "Y(CN2)F", "space_group": "P2_1/m", "property": "point defect", "of": {"defect": "O on F's site"}, "method": {"name": "r²SCAN supercell at one k-point, searched from several starting structures in PBEsol, corrected for its size, and set against HSE06's band edges", "program": "VASP 6.6.1, with our DFT code for the band edges and the permittivity, and pydefect 0.10.1 for the correction", "known_error": "Twenty-four acceptors' levels were 0.26 eV from measured ones on average, and mostly too deep, and localised holes were up to 0.8 eV too deep; formation energies were 0.5 eV off for Schottky and Frenkel pairs, nearly all in halides, and a like calculation of neutral oxygen vacancies was 0.8 eV off."}, "notes": ["Charges from +1 to −1 were calculated, in a supercell of 80 atoms whose images lie 10.5 Å apart. There, at one mean-value k-point, away from Γ, VASP relaxed eight defect structures with PBEsol, and then, with r²SCAN, the best at each charge that the defect held. A relaxation stops, often at its first step in the second functional, once it is predicted to gain under 4 meV more in the first or 8 meV in the second, and that gain is counted. One that runs out of steps may have up to 50 meV left. The size correction (after Kumagai and Oba) uses a static permittivity of 8.2 to 13.9 by axis.", "The remaining notes are on the crystal's structure and ground state.", "The gap in r²SCAN is typically 20 to 30% too narrow, by our tests."], "caution": "Some of these results are doubtful; see the notes after them.", "structure": {"cell": {"a": 5.421, "b": 3.504, "c": 6.452, "beta": 97.38}, "sites": [["Y", "2e", 0.1443, 0.25, 0.2687], ["C", "2e", 0.3517, 0.25, 0.8318], ["N", "2e", 0.1381, 0.25, 0.8803], ["N", "2e", 0.5595, 0.25, 0.7831], ["F", "2e", 0.8346, 0.25, 0.4867]], "relaxed_in": "r²SCAN", "starting_structure": "a calculated one from the Alexandria database"}, "values": {"host_band_gap_eV": 4.56, "stable_charges": [0, -1], "further_charges_may_be_stable": true, "transition_levels": [{"charges": "0/-1", "above_valence_band_eV": 1.0, "below_conduction_band_eV": 3.56, "kind": "hole localised at the defect"}], "formation_energy_with_fermi_level_at_valence_band_top_eV": {"0": 2.81, "-1": 3.81}, "formation_energy_with_fermi_level_in_mid_gap_eV": 1.53, "growth_for_these_energies": {"chemical_potentials_from_elements_at_0_K_eV": {"O": -4.51, "F": -4.88}, "in_equilibrium_with": ["the phases into which the crystal would decompose, in its place", "elemental C", "solid YF₃ from the Materials Project", "solid Y₂(CN₂)₃ (structure by analogy)", "solid YN from the Materials Project", "solid Y₃O₂F₅ (structure by analogy)"]}, "unpaired_electrons": {"0": 1, "-1": 0}, "capture_of_a_carrier": {"charge_before": 0, "captures": "electron", "zero_phonon_line_eV": 3.56, "relaxation_energy_eV": 1.06, "mean_phonon_energy_meV": 53, "huang_rhys_factor": 20.1, "classical_barrier_to_nonradiative_capture_eV": 1.47, "emission_peak_if_radiative_eV": 2.5, "emission_width_at_300_K_eV": 0.63}}, "ground_state": {"method": "r²SCAN", "program": "our DFT code", "energy_above_hull_meV_per_atom": 12, "magnetic_order": "none"}, "notes_on_the_results": {"notes": ["Aligned by the mean electrostatic potential, HSE06's valence-band top lies 0.49 eV below r²SCAN's, and its conduction-band bottom 0.32 eV above r²SCAN's, whose gap is 3.75 eV with the supercell's settings. Unless it is said below, a deep level stays put while those edges move, so its depth changes by that edge's shift.", "At the level (0/−1) the hole is localised on a single O (one with 3 Y neighbours). Its energy is taken from the orbital that it empties, in the distorted cell with that orbital filled, since r²SCAN would spread it out, and moves with the valence-band top from r²SCAN to HSE06. It isn't known whether the defect can turn positive, since no starting structure put a second hole into the first one's distortion.", "At a charge of −1, it has 3 Y at 2.18 Å, 2 F at 2.59 Å, 1 N at 2.64 Å and 2 C at 2.87 Å, where F had 3 Y at 2.32 to 2.35 Å, 2 F at 2.50 Å, 1 N at 2.57 Å and 2 C at 2.79 Å. At a charge of 0 the defect has the localised hole. 72% of its orbital is on one O. The O's 3 bonds to Y, of 2.18 Å, lengthen by between 0.11 and 0.15 Å.", "By these energies the crystal can't form from F₂ and N₂ at 1000 K and 1 bar (−1.09 eV for F and −1.03 eV for N), so, of the growths that its competing phases allow, the one that needs the least of those gases is taken, whether or not it is the best. These energies put the crystal 12 meV per atom above its competing phases of other formulas, which is within the functional's error, so it is taken as level with them, which narrows the chemical potentials' range or fixes them.", "At a charge of 0 the defect can capture an electron from the conduction-band bottom, which frees 3.56 eV. The atoms then move, by 2.4 amu^½ Å in mass-weighted distance, and give 1.06 eV to phonons, so the emission peaks at 2.50 eV. Of that relaxation, 0.36 eV is the correction for the cell's size, mostly for the ions' polarisation beyond it. The motion and its forces are only those within the cell. By the forces that set off that motion, the phonons' mean energy is 53 meV, and so the Huang–Rhys factor is 20. That makes the band 0.56 eV wide at half its height in the cold, and 0.63 eV at 300 K. The two states' parabolas cross 1.5 eV up, which is the classical barrier to capture without light. Any error in HSE06's gap passes into these energies. Stiff modes rule the phonons' mean energy, so the Huang–Rhys factor is a lower bound. In our tests in GaN, this method's emission peaks were 0.15 to 0.9 eV too low.", "By this method a hole also traps itself in the perfect crystal, by 0.30 eV, so no more than the rest of its depth binds it to the defect.", "With the Fermi level less than 0.75 eV below the conduction-band bottom its energy is below zero, so it would form until it had pushed the Fermi level back.", "Only the nearest neighbours are listed, so longer bonds may be left out. HSE06 often makes so wide a gap too narrow, by a few tenths of an eV or, in the widest, by over 2 eV, so levels may lie further from one edge or both than is given, and one just inside the true gap may be missed. The edges' error also passes into the formation energies of charged states, and of those with a shallow or localised carrier."]}, "run_times": {"this_property": ["Our DFT code, r²SCAN single point (10 atoms, 80 k-points): 6 s on 4 vCPUs (Intel Xeon).", "Our DFT code, HSE06 single point with band energies (10 atoms, 48 k-points, bands at 1 k-point): 19 s on 16 vCPUs (AMD EPYC).", "Our DFT code, r²SCAN single point with band energies (10 atoms, 160 k-points, bands at 4 k-points): 9 s on 4 vCPUs (Intel Xeon).", "Our DFT code, r²SCAN DFPT Γ-point phonons, permittivity and Born charges with their ground state (10 atoms, 80 k-points, further k-points of its own for the field's response): 14 s on 16 vCPUs (AMD EPYC).", "pydefect, finite-size charge corrections, 16 runs: 2 to 5 s each on 4 vCPUs, summing to 45 s.", "Its runs, timed or not, include those on the perfect crystal, and any on an element, but not those behind its hull of competing phases."]}}